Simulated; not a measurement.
{"formula": "Ti2CoIr2CuAl2", "space_group": "P-4m2", "property": "Bader charges", "method": {"name": "r²SCAN, with Bader's analysis of the density", "program": "our DFT code", "known_error": "In our tests on over 100 crystals, our DFT code's and VASP's mean charges of an element differed by 0.01 e in the median, and by about 0.3 e at most, in perchlorates, where our DFT code's match a calculation with all the electrons."}, "notes": ["Sites are numbered by element in the order of the structure's list, and are given only where an element's atoms differ by 0.05 e or more.", "A Bader charge is not an oxidation state: in a salt it's usually smaller, and in an alloy it also counts how the atoms share the space.", "Our own script averages the atoms' charges, and gives any maximum of the density on a bond between two like atoms of a non-metal or metalloid to those atoms.", "Electrons between the atoms, as in an electride, count as an atom's unless the density has a maximum there.", "The values leave out spin–orbit coupling.", "The remaining notes are on the crystal's structure and ground state.", "r²SCAN puts the magnetic metals Cr, Fe and Co too low in energy beside many of their compounds, so one that has been made can seem unstable, most of all where that element is among its competing phases.", "r²SCAN can give a metal moments that are too large, or that the real one lacks, and can choose the wrong order."], "structure": {"cell": {"a": 4.262, "c": 6.035}, "sites": [["Ti", "2g", 0, 0.5, 0.2461], ["Co", "1a", 0, 0, 0], ["Ir", "1b", 0.5, 0.5, 0], ["Ir", "1d", 0, 0, 0.5], ["Cu", "1c", 0.5, 0.5, 0.5], ["Al", "2g", 0, 0.5, 0.7511]], "relaxed_in": "r²SCAN", "starting_structure": "a calculated one from the Open Quantum Materials Database"}, "values": {"mean_charges_e": {"Ti": 1.5, "Co": -0.57, "Ir": -2.87, "Cu": -0.54, "Al": 1.92}, "charges_of_unlike_sites_e": {"Ir1": -2.9, "Ir2": -2.84}, "mean_basin_volumes_Å3": {"Ti": 9.0, "Co": 14.2, "Ir": 26.0, "Cu": 13.9, "Al": 5.8}}, "ground_state": {"method": "r²SCAN", "program": "our DFT code", "energy_above_hull_meV_per_atom": 4, "magnetic_order": "antiferromagnetic"}, "run_times": {"this_property": ["Our DFT code, r²SCAN single point with Bader charges (16 atoms, 384 k-points, spin-polarised): 60 s on 16 vCPUs (AMD EPYC)."]}}